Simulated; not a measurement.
{"formula": "GdNi4B", "space_group": "P6/mmm", "property": "magnetic moments under pressure", "method": {"name": "r²SCAN, from cells of slightly less and more volume with the shape and atoms relaxed, at 0 K", "program": "dft", "known_error": "In our tests of r²SCAN on three strongly magnetic metals, the net moment's fall with pressure was within 12% of the measured one in two of them, but three times too small in YFe₂, and in 29 crystals whose d ln m/d ln V was 1 or more, another meta-GGA found no magnetic order in half, and typically differed by a factor of two in the rest."}, "notes": ["The remaining notes are on the crystal's structure and ground state.", "r²SCAN can choose the wrong magnetic order in a metal."], "values": {"log_moment_slope_with_log_volume": 0.15, "hydrostatic_bulk_modulus_GPa": 170}, "structure": {"cell": {"a": 4.966, "c": 6.889}, "sites": [["Gd", "1a", 0, 0, 0], ["Gd", "1b", 0, 0, 0.5], ["Ni", "2c", "1/3", "2/3", 0], ["Ni", "6i", 0.5, 0, 0.2922], ["B", "2d", "1/3", "2/3", 0.5]], "relaxed_in": "r²SCAN", "starting_structure": "a calculated one from the Materials Project"}, "ground_state": {"method": "r²SCAN", "program": "dft", "energy_above_hull_meV_per_atom": 0, "magnetic_order": "ferromagnetic"}, "notes_on_the_results": {"notes": ["With 2% less and more volume (steps of 0.02 in ln V), and the shape and atoms relaxed, in the same magnetic order, the pressure changes by +3.57 and −3.25 GPa, which is a bulk modulus of 170 GPa. Each 1% of volume changes a by 0.36% and c by 0.28%.", "The integral of the spin density's size, which is 1.26 μB per atom, changes by −0.29% when squeezed and by +0.31% when stretched, so d ln m/d ln V is 0.15. The net moment changes by −0.001 and 0.000 μB per formula unit."]}, "run_times": {"this_property": ["r²SCAN relaxation in a fixed cell, 7 runs (12 atoms, 700 k-points, spin-polarised): from 17 s (2 steps) to 28 s (3 steps) on 16 vCPUs (AMD EPYC), summing to 2.8 min."]}}